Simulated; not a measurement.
{"property": "core-level binding energies and their shifts (XPS)", "surface": "bare W(110)", "species": "MeCHO (acetaldehyde), adsorbed whole. Its O is bonded to 2 W of the surface; 1 of its C is bonded to 2 W of the surface; 1 of its H is bonded to 1 W of the surface.", "structure_from": "r²SCAN+rVV10 in our DFT code relaxed it, after a search with a learned potential. It's the lowest structure found in which the adsorbate stays whole, and its reactions, which may lead lower, weren't searched for. In that functional it lies at -2.57 eV from the clean slab and the free adsorbate.", "series": ["Core levels after adsorption of aldehydes and ketones on bare W(110), changing the groups on the carbonyl", "Core levels after adsorption of MeCHO on the close-packed faces of bare metals, changing the metal", "Core levels after adsorption of MeCHO on the metals, nitrides and oxides that meet in selective deposition, changing the surface"], "slab": "The slab was cut from the bulk crystal, with 4 atomic layers. The lowest 2 are held at the bulk's places. Here its cell has 64 W, 2 C, O and 4 H in all, on 1.13 nm², which makes 0.88 of the added species per nm².", "definition": "A binding energy is the energy that takes one electron out of that atom's core shell, with the other electrons relaxed and the nuclei held, as in the main line of an X-ray photoelectron spectrum (XPS). It counts from the Fermi level. For a shift from a gas, the clean face's work function is added. A shift is this line less the other, so that a positive one is a higher binding energy. Its initial-state part is the change in the depth of the shell's Kohn–Sham level without a hole, and its final-state part is the rest, which is negative where the hole is better screened. Satellites, multiplets and vibrations are left out.", "method": "Plane-wave PAW DFT in VASP 6.6.1, in r²SCAN, RPBE and PBEsol, all on that one structure, with a cutoff of 450 eV, real-space projectors, Gaussian smearing of 0.15 eV, a Γ-centred 3×3 mesh, and the Coulomb kernel cut off across the vacuum. The PAW files are W_sv_GW, C, O and H. Each energy is the difference of two self-consistent total energies, with and without the hole (ΔSCF). The hole is spherical and has no spin, and the rest of the core is frozen. The runs have no spin. The electron goes to the Fermi level. Our own classical correction, for a charge and its mirror image with the calculated dipole, takes out the repulsion of the hole's periodic images. Charges are Bader's, from critic2, and count the hole's own. They're only a rough guide to a shift, since a hole makes its atom's basin swell, and the border between two atoms of one element moves easily. So a species' gain of Bader electrons overstates what the hole draws from the slab, most of all where its atom is bonded to the surface. A bond here is a distance within about 0.4 Å of the sum of two covalent radii.", "scale": "The calculation gives only differences, so each functional is made to match one measured line of each element, which no shift depends on: O 1s at 539.9 eV in H2O gas (as given by Ozaki et al., 2016); C 1s at 290.84 eV in CH4 gas (as given by Wang and Chong, 2025); W 4f7/2 at 31.4 eV from the Fermi level in tungsten (as given by the X-Ray Data Booklet).", "known_errors": "Our lab check was on faces of metals, clean and with atoms or small molecules. r²SCAN missed 19 measured shifts of the substrate's own top atoms by 0.07 eV on average, or 20% of their mean size (RPBE by 0.06 eV and PBEsol by 0.06 eV), and by 0.1 at most, and had the right sign in 15 of the 15 of 0.2 eV or more. It missed 34 binding energies by 0.20 eV on average, or 0.05% (RPBE by 0.26 eV and PBEsol by 0.27 eV), and by 0.7 at most. In a change of those from one species or surface to another it missed by 0.29 eV, or 23% of the changes' mean size. That met our own marks. It had no case like this one, with such a species on this sort of substrate, so these values' errors may be larger. On the molecules by which we chose the PAW files, r²SCAN's shifts differed on average from those of all-electron PySCF, whose whole core relaxes, by 0.03 eV for O (2%; 8 molecules; 0.05 eV in the final-state part alone), 0.05 eV for C (1%; 10 molecules; 0.03 eV in the final-state part alone) and 0.07 eV for W (1%; 4 molecules; 0.03 eV in the final-state part alone). In tests on Al, Cu or Ru, a line moved by 0.02 eV on average and 0.07 at most with the holes twice as far apart, at the same coverage (6 holes, in PBEsol); by 0.01 eV on average and 0.02 at most with a finer k-mesh (6 holes, in PBEsol); by 0.04 eV on average and 0.14 at most with a cutoff of 600 eV and exact projectors (6 holes, in r²SCAN). At the top of a tall species the holes' distance moved one by 0.11 eV. No thicker slab of a metal was tested. No shift of a surface species from a free molecule was checked against measurements, and such a one also has the error of the face's vacuum level. The lines are for this coverage, and include the field of the species in the other cells. In three PBEsol tests outside metals, a quarter of the coverage moved a line by 0.14 to 0.37 eV, or 14 to 27% of the species' change to the vacuum level. A line also depends on its structure: bonds 0.02 Å shorter moved one molecule's Hf 4f by 0.22 eV.", "substrate": {"about": "Its own lines are of a hole in a supercell of 64 atoms of the bulk crystal, at the slab's calculated lattice. The scales' crystals have lattices of their own, so even a pure metal's line can differ a little from the one that sets its scale.", "binding_energy_eV": {"W 4f7/2": {"r²SCAN": 31.39, "RPBE": 31.39, "PBEsol": 31.39}}, "clean_face's_work_function_eV": {"r²SCAN": 4.92, "RPBE": 4.68, "PBEsol": 4.92}, "work_function_with_the_species_in_r²SCAN_eV": 4.49}, "lines": [{"line": "O 1s", "atom": "O1", "which_is": "O in MeCHO, bonded to C, and to 2 W of the surface", "atoms_like_it_with_itself": 1, "bond_lengths_ang": {"C": [1.45], "surface W": [2.06, 2.21]}, "height_over_the_clean_face's_outermost_heavy_atom_ang": 1.6, "binding_energy_eV": {"r²SCAN": 531.44, "RPBE": 531.51, "PBEsol": 531.68}, "shifts": [{"from": "free MeCHO's O bonded to C", "eV": {"r²SCAN": -2.09, "RPBE": -2.24, "PBEsol": -1.96}, "initial-state_part_in_r²SCAN_eV": 2.07, "final-state_part_in_r²SCAN_eV": -4.16}], "in_r²SCAN": {"bader_charge_without_and_with_the_hole_e": [-1.13, -0.74], "species'_gain_of_bader_electrons_with_the_hole": 0.62, "correction_for_the_hole's_images_already_included_eV": 0.0}}, {"line": "C 1s", "atom": "C2", "which_is": "C in MeCHO, bonded to H, O and C, and to 2 W of the surface", "atoms_like_it_with_itself": 1, "bond_lengths_ang": {"H": [1.17], "O": [1.45], "C": [1.52], "surface W": [2.29, 2.44]}, "height_over_the_clean_face's_outermost_heavy_atom_ang": 1.7, "binding_energy_eV": {"r²SCAN": 285.69, "RPBE": 285.72, "PBEsol": 285.85}, "shifts": [{"from": "free MeCHO's C bonded to H, O and C", "eV": {"r²SCAN": -3.46, "RPBE": -3.47, "PBEsol": -3.26}, "initial-state_part_in_r²SCAN_eV": 0.87, "final-state_part_in_r²SCAN_eV": -4.33}], "in_r²SCAN": {"bader_charge_without_and_with_the_hole_e": [-0.01, -0.72], "species'_gain_of_bader_electrons_with_the_hole": 0.71, "correction_for_the_hole's_images_already_included_eV": 0.0}}, {"line": "C 1s", "atom": "C3", "which_is": "C in MeCHO, bonded to 3 H and C", "atoms_like_it_with_itself": 1, "bond_lengths_ang": {"H": [1.09, 1.09, 1.09], "C": [1.52]}, "height_over_the_clean_face's_outermost_heavy_atom_ang": 3.0, "binding_energy_eV": {"r²SCAN": 284.76, "RPBE": 284.8, "PBEsol": 284.75}, "shifts": [{"from": "free MeCHO's C bonded to 3 H and C", "eV": {"r²SCAN": -1.79, "RPBE": -1.94, "PBEsol": -1.81}, "initial-state_part_in_r²SCAN_eV": 0.73, "final-state_part_in_r²SCAN_eV": -2.52}], "in_r²SCAN": {"bader_charge_without_and_with_the_hole_e": [-0.02, -1.11], "species'_gain_of_bader_electrons_with_the_hole": 0.5, "correction_for_the_hole's_images_already_included_eV": -0.04}}, {"line": "W 4f7/2", "atom": "W4", "which_is": "surface W bonded to H and 10 W, and to C of the species", "atoms_like_it_with_itself": 1, "bond_lengths_ang": {"H": [1.96], "W": "2.66 to 3.31", "species C": [2.29]}, "height_over_the_clean_face's_outermost_heavy_atom_ang": 0.0, "binding_energy_eV": {"r²SCAN": 31.26, "RPBE": 31.26, "PBEsol": 31.26}, "shifts": [{"from": "the substrate's own line", "eV": {"r²SCAN": -0.13, "RPBE": -0.13, "PBEsol": -0.13}, "initial-state_part_in_r²SCAN_eV": 0.01, "final-state_part_in_r²SCAN_eV": -0.14}], "in_r²SCAN": {"bader_charge_without_and_with_the_hole_e": [0.14, -0.43], "correction_for_the_hole's_images_already_included_eV": 0.0}}, {"line": "W 4f7/2", "atom": "W5", "which_is": "surface W bonded to 10 W, and to O of the species", "atoms_like_it_with_itself": 2, "bond_lengths_ang": {"W": "2.70 to 3.19", "species O": [2.21]}, "height_over_the_clean_face's_outermost_heavy_atom_ang": 0.1, "binding_energy_eV": {"r²SCAN": 31.37, "RPBE": 31.38, "PBEsol": 31.39}, "shifts": [{"from": "the substrate's own line", "eV": {"r²SCAN": -0.02, "RPBE": -0.01, "PBEsol": 0.0}, "initial-state_part_in_r²SCAN_eV": 0.15, "final-state_part_in_r²SCAN_eV": -0.17}], "in_r²SCAN": {"bader_charge_without_and_with_the_hole_e": [0.23, -0.33], "range_of_the_like_atoms'_initial-state_shifts_from_this_one_eV": [0.0, 0.14], "correction_for_the_hole's_images_already_included_eV": 0.0}}, {"line": "W 4f7/2", "atom": "W6", "which_is": "surface W bonded to 10 W, and to C of the species", "atoms_like_it_with_itself": 1, "bond_lengths_ang": {"W": "2.73 to 3.18", "species C": [2.44]}, "height_over_the_clean_face's_outermost_heavy_atom_ang": 0.1, "binding_energy_eV": {"r²SCAN": 31.26, "RPBE": 31.27, "PBEsol": 31.28}, "shifts": [{"from": "the substrate's own line", "eV": {"r²SCAN": -0.13, "RPBE": -0.12, "PBEsol": -0.11}, "initial-state_part_in_r²SCAN_eV": 0.02, "final-state_part_in_r²SCAN_eV": -0.15}], "in_r²SCAN": {"bader_charge_without_and_with_the_hole_e": [0.17, -0.4], "correction_for_the_hole's_images_already_included_eV": 0.0}}], "agreement_of_the_functionals": {"shifts_whose_sign_they_agree_on": 5, "shifts_whose_sign_they_disagree_on": 0, "other_shifts_within_0.1_eV_of_zero_in_one_or_more": 1, "their_mean_span": "0.11 eV, or 9% of the shifts' mean size"}, "clean_face's_top_atoms'_binding_energies_in_r²SCAN_eV": ["W bonded to 10 W, 0.0 Å deep: 31.16", "W bonded to 14 W, 2.2 Å deep: 31.40"], "structure": {"about": "In Å, with z along the outward normal. The atoms with lines are numbered, and the rest of the species and the slab's nearest atoms follow.", "cell_ang": [[10.951, 0.0, 0.0], [-3.65, 10.325, 0.0], [0.0, 0.0, 21.0]], "atoms": ["O1 0.00 0.00 0.00", "C2 -1.45 0.03 0.11", "C3 -1.86 0.69 1.42", "W4 -1.94 -1.37 -1.64", "W5 0.88 -1.29 -1.55", "W6 -2.74 1.24 -1.57", "H -1.51 1.71 1.46", "H -1.44 0.13 2.26", "H -2.95 0.69 1.51", "H -1.73 -1.09 0.30", "W -0.01 1.33 -1.58", "W -2.79 -2.62 -3.82", "W 3.58 -1.28 -1.63", "W -4.64 -1.32 -1.65", "W -0.95 -0.02 -3.78", "W 1.77 -0.01 -3.78", "W 1.76 -3.87 -1.63", "W -0.96 -3.90 -1.63", "W -1.86 2.56 -3.78", "W -3.69 -0.02 -3.79", "W -0.05 -2.60 -3.78", "W -5.48 1.25 -1.63", "W -3.68 3.83 -1.63", "W -3.70 -3.91 -1.64", "W 2.68 -2.59 -3.79", "W -0.96 3.85 -1.63", "W -4.59 2.55 -3.79", "W 2.73 1.30 -1.66"]}, "run_times": ["the ground state of a slab in VASP, in PBEsol and then RPBE and then r²SCAN (71 atoms): 6,444 s on 16 vCPUs (Intel Xeon).", "a core hole of a slab in VASP, in PBEsol and then RPBE and then r²SCAN, 6 runs (71 atoms): 3,489 to 4,920 s each on 16 vCPUs (AMD EPYC)."]}